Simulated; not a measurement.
{"formula": "K4La3YS8", "space_group": "R-3m", "property": "refractive index and optical absorption", "method": {"name": "r²SCAN+rVV10 by independent particles, moved to HSE06's gap, without excitons, local fields, phonons or spin–orbit coupling", "program": "dft", "known_error": "In our tests on 54 crystals with direct gaps over 1.2 eV, it missed the refractive index measured below the gap by 3% on average, while Abbe numbers were about a quarter too high, and absorption near the edge was often only half the measured."}, "notes": ["r²SCAN+rVV10 misplaces the f levels of La, so the transitions from or to them are unreliable.", "The onsets share the error of HSE06's gap. In our tests on 150 semiconductors to which it gave 1 to 4 eV, HSE06 missed the measured gap by 0.3 eV on average, and was up to about 1 eV too narrow in ionic ones.", "The remaining notes are on the crystal's structure and ground state.", "The gap in r²SCAN+rVV10 is typically 20 to 30% too narrow, by our tests."], "structure": {"cell": {"a": 8.422, "c": 21.788}, "sites": [["K", "3a", 0, 0, 0], ["K", "9e", 0.5, 0, 0], ["La", "9d", 0.5, 0, 0.5], ["Y", "3b", 0, 0, 0.5], ["S", "6c", 0, 0, 0.2379], ["S", "18h", 0.1611, 0.8389, 0.5696]], "relaxed_in": "r²SCAN+rVV10", "starting_structure": "a calculated one from the Alexandria database"}, "values": {"refractive_index_at_long_wavelengths": 2.14, "electronic_permittivity": 4.59, "refractive_index_at_589_nm": 2.24, "refractive_index_at_589_nm_by_polarisation": {"across c": 2.29, "along c": 2.15}, "birefringence_at_long_wavelengths": 0.112, "birefringence_at_589_nm": 0.139, "abbe_number": 15, "onset_of_direct_absorption_at_1_per_μm_eV": 3.66, "onset_above_band_gap_eV": 0.3, "onset_of_direct_absorption_at_10_per_μm_eV": 3.86, "direct_absorption_at_589_nm_per_μm": 0, "efficiency_of_an_ideal_solar_cell_0.5_μm_thick_by_direct_absorption_percent": 0.7}, "ground_state": {"method": "r²SCAN+rVV10", "program": "dft", "energy_above_hull_meV_per_atom": 8, "magnetic_order": "none"}, "notes_on_the_results": {"notes": ["Every transition is moved up by 0.55 eV, which makes the least direct gap 3.36 eV, as in HSE06. That is also its band gap. The calculated cell is nearly 4 copies of a smaller one, whose bands it folds together, so the least direct gap here may be an indirect gap of that smaller cell.", "The transition across r²SCAN+rVV10's least direct gap, at Γ in this cell's folded zone, is weak: its Kane energy 2|p|²/m is 0.01 eV, as a mean over polarisations (0.02 across c and 0.00 along c). That is summed over the 2 transitions within about 0.03 eV of the lowest. The first transition at that point whose mean Kane energy is 1 eV or more lies 0.29 eV higher.", "Some polarisation reaches 1 per μm at 3.65 eV, and at 3.73 eV all of them do, a spread of 0.09 eV. By axis, it is first reached at 3.65 eV across c and 3.73 eV along c.", "Up to 10 eV, the mean ε₂, smoothed by 0.1 eV, has peaks of 4.9 at 4.5 eV, 5.5 at 5.2 eV and 7.2 at 7.3 eV."]}, "run_times": {"this_property": ["HSE06 single point with band energies (16 atoms, 3×3×3 k-mesh, bands at 4 k-points): 59 s on 16 vCPUs (Intel Xeon).", "r²SCAN+rVV10 single point with independent-particle optics (16 atoms, 50 k-points, 185 bands, k·p interpolation between the k-points): 80 s on 4 vCPUs (Intel Xeon).", "r²SCAN+rVV10 single point with independent-particle optics (16 atoms, 50 k-points, 1 k-point for the optics, 75 empty bands): 20 s on 4 vCPUs (AMD EPYC).", "Together these used 22 vCPU-minutes."]}}